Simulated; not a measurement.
{"formula": "Si3N4", "space_group": "P31c", "property": "point defect", "of": {"defect": "interstitial Ta"}, "method": {"name": "DD-RSH-CAM supercell at one k-point, with the atoms relaxed from where r²SCAN left them after a search in PBEsol, and corrected for its size, with r²SCAN's changes of energy in a larger supercell of 168 atoms", "program": "VASP 6.6.1, with our DFT code for the band gap and the permittivities, and pydefect 0.10.1 for the correction", "known_error": "Only four levels of V to Ni in semiconductors were checked, which were 0.5 eV from measured ones on average and up to 1.2; those tests had no larger supercell, no relaxation in the hybrid and no 4d or 5d guest. This method failed a later check on impurities of many sorts, though it would have passed without the cases in Ge. It missed 6 of 24 measured levels, and we allowed at most a fifth. With each missed one put at a band edge, it was off by 19% of the gap on average, and a guess of mid-gap by 28%. That leaves out 82 more, which it hadn't settled or hadn't been run for. Of the 17 in hosts other than Ge it missed 3, and was off by 14%, against that guess's 25%."}, "notes": ["Charges from +5 to −3 were calculated, in a supercell of 84 atoms whose images lie 9.6 Å apart. There, at one mean-value k-point, away from Γ, VASP relaxed 45 defect structures with PBEsol, and then, with r²SCAN, the best at each charge that the defect held. A relaxation stops, often at its first step in the second functional, once it is predicted to gain under 4 meV more in the first or 8 meV in the second, and that gain is counted. One that runs out of steps may have up to 50 meV left. The size correction (after Kumagai and Oba) uses a static permittivity of 7.6 to 7.8 by axis.", "Where Ta has a partly filled d or f shell, its levels are less sure, since its starting structures and spins come from semilocal functionals, and a hybrid too can misplace such a shell.", "Each charge's spin was chosen at a k-point that splits degenerate levels, and in PBEsol unless another came close there, so a higher one may be the true one. Only its likeliest places were calculated, so a lower one may have been missed. Only the nearest neighbours are listed, so longer bonds may be left out.", "Spin–orbit coupling is left out, though it is strong in the 5d shell of Ta, so any level or spin that involves that shell is less sure.", "The remaining notes are on the crystal's structure and ground state.", "The gap in r²SCAN is typically 20 to 30% too narrow, by our tests."], "caution": "Some of these results are doubtful; see the notes after them.", "values": {"host_band_gap_eV": 7.29, "stable_charges": [4, 3, 2, 1, -1, -3], "further_charges_may_be_stable": true, "transition_levels": [{"charges": "+4/+3", "above_valence_band_eV": 0.31, "below_conduction_band_eV": 6.99}, {"charges": "+3/+2", "above_valence_band_eV": 2.71, "below_conduction_band_eV": 4.58}, {"charges": "+2/+1", "above_valence_band_eV": 3.44, "below_conduction_band_eV": 3.86}, {"charges": "+1/-1", "above_valence_band_eV": 5.46, "below_conduction_band_eV": 1.83}, {"charges": "-1/-3", "above_valence_band_eV": 6.34, "below_conduction_band_eV": 0.95}], "capture_of_a_carrier": {"charge_before": 2, "captures": "electron", "zero_phonon_line_eV": 3.86, "relaxation_energy_eV": 0.57, "mean_phonon_energy_meV": 86, "huang_rhys_factor": 6.6, "classical_barrier_to_nonradiative_capture_eV": 4.73, "emission_peak_if_radiative_eV": 3.28, "emission_width_at_300_K_eV": 0.54}}, "structure": {"cell": {"a": 7.752, "c": 5.62}, "sites": [["Si", "6c", 0.082, 0.5125, 0], ["Si", "6c", 0.0863, 0.8329, 0.2921], ["N", "2a", 0, 0, 0.2927], ["N", "2b", "1/3", "2/3", 0.9444], ["N", "6c", 0.0034, 0.6852, 0.0386], ["N", "6c", 0.0455, 0.3902, 0.2727]], "relaxed_in": "r²SCAN", "starting_structure": "a calculated one from the Materials Project"}, "ground_state": {"method": "r²SCAN", "program": "our DFT code", "energy_above_hull_meV_per_atom": 0, "magnetic_order": "none"}, "notes_on_the_results": {"notes": ["VASP then relaxed the perfect cell and nine of the defect's structures in DD-RSH-CAM, on the same lattice. The perfect cell's atoms moved by up to 0.02 Å, which gained 0.03 eV, and the defect's structures were given the same moves beforehand. The valence-band top is the perfect cell's highest level, moved by r²SCAN's step from its k-point to the true top. The gap of 7.29 eV is DD-RSH-CAM's by our DFT code on r²SCAN's structure, plus the 0.02 eV by which relaxing widened it at the cell's k-point. DD-RSH-CAM's share of exact exchange falls from 100% at short range to 25% at long range, which is the inverse of the crystal's electronic permittivity, and is half way between at 0.3 Å.", "With r²SCAN, VASP also relaxed the states that are stable or nearly so in a larger supercell, of 168 atoms whose images lie 13.4 Å apart, and corrected them likewise. That changed their energies by +0.05 eV at +4, 0.00 eV at +3, −0.04 eV at +2, −0.04 eV at +1, +0.01 eV at 0, +0.16 eV at −1, +0.30 eV at −2 and +0.23 eV at −3. DD-RSH-CAM wasn't run in that cell, and its energies at those charges are given the same changes.", "As the Fermi level rises through the gap, the defect's charge goes from +4 to +3, then +2, then +1, then −1, then −3. (+4/+3) lies 0.31 eV above the valence-band top and 6.99 eV below the conduction-band bottom. (+3/+2) lies 2.71 eV above the valence-band top and 4.58 eV below the conduction-band bottom. (+2/+1) lies 3.44 eV above the valence-band top and 3.86 eV below the conduction-band bottom. (+1/−1) lies 5.46 eV above the valence-band top and 1.83 eV below the conduction-band bottom. It takes more than one electron at once (negative U), and there the charge 0 lies 0.23 eV higher. (−1/−3) lies 6.34 eV above the valence-band top and 0.95 eV below the conduction-band bottom. It takes more than one electron at once, but there the charge −2 lies 0.03 eV higher, so near that a negative U isn't shown.", "Counting from the valence-band top, the study from r²SCAN's energies, in HSE06's gap of 6.1 eV, has (+4/+3) at 0.01 eV; (+3/+2) at 2.16 eV; (+2/+1) at 2.77 eV; (+1/−1) at 4.70 eV; (−1/−3) at 5.53 eV. That puts (+4/+3) 6.13 eV, (+3/+2) 3.98 eV, (+2/+1) 3.37 eV, (+1/−1) 1.43 eV and (−1/−3) 0.60 eV below HSE06's conduction-band bottom.", "At a charge of +3, with two unpaired electrons and 88% of the atoms' spin on one Ta, it has 8 N at 2.32 to 2.81 Å. At a charge of +2, with one unpaired electron and 90% of the atoms' spin on one Ta, it has 8 N at 2.31 to 2.66 Å. At a charge of +4, with one unpaired electron and 86% of the atoms' spin on one Ta, it has 7 N at 2.20 to 2.59 Å. At a charge of +1, it has 8 N at 2.36 to 2.77 Å. At a charge of −1, it has 5 N at 2.34 to 2.62 Å and 5 Si at 2.50 to 2.79 Å.", "The defect's own relaxation in DD-RSH-CAM gained 0.05 eV at +5, 0.03 eV at +4, 0.03 eV at +3, 0.02 eV at +2, 0.02 eV at +1, 0.02 eV at 0, 0.03 eV at −1, 0.04 eV at −2 and 0.05 eV at −3.", "At a charge of +2 the defect can capture an electron from the conduction-band bottom, which frees 3.86 eV. The atoms then move, by 1.3 amu^½ Å in mass-weighted distance, and give 0.57 eV to phonons, so the emission peaks at 3.28 eV. Of that relaxation, 0.22 eV is the correction for the cell's size, mostly for the ions' polarisation beyond it. The motion and its forces are only those within the cell. By the forces that set off that motion, the phonons' mean energy is 86 meV, and so the Huang–Rhys factor is 6.6. That makes the band 0.52 eV wide at half its height in the cold, and 0.54 eV at 300 K. The two states' parabolas cross 4.7 eV up, which is the classical barrier to capture without light. Any error in DD-RSH-CAM's gap passes into these energies. Stiff modes rule the phonons' mean energy, so the Huang–Rhys factor is a lower bound. This isn't the light of a transition within Ta's own d or f shells, which wasn't calculated. This hybrid's light wasn't checked against measurement.", "In the study in r²SCAN, the last hole at a charge of +4 is bound hardly more deeply, if at all, than one that traps itself in the perfect crystal, which gains perhaps 0.29 eV with its self-interaction avoided. So it may belong or pass to the host, and that charge may not be stable.", "Another form of this crystal is 3 meV per atom lower, so this one may be unstable to a distortion that this supercell can't hold.", "The functionals r²SCAN, HSE06 and DD-RSH-CAM agree that this defect can turn positive (a donor level) or negative (an acceptor level), but not on its charges: in r²SCAN and DD-RSH-CAM it is stable at a charge of +4, +3, +2, +1, −1 and −3; in HSE06 at +3, +2, +1, −1 and −3. A level counts here however deep it is, and needn't dope the crystal. Further charges may be stable in r²SCAN and DD-RSH-CAM. Of the levels that can be compared, (+3/+2) differs most: r²SCAN, HSE06 and DD-RSH-CAM put it 35%, 32% and 37% of the way up their gaps, and differ by 5% of the gap. These results aren't independent: each hybrid starts from r²SCAN's structures and spins and tries no other charge, and r²SCAN takes HSE06's band edges.", "Across a series of dopants between the atoms in this crystal, r²SCAN, HSE06 and DD-RSH-CAM agree on the trend of the levels that all three give as values. Among 6 dopants, 23 pairs of those levels have the same charges and lie at least 5% of the gap apart in some functional, and all three put 23 of these pairs in the same order. That leaves out any level that one of them doesn't settle, on which they may agree less. On whether a dopant can turn positive, negative, both or neither anywhere in the gap, they agree for 6 of the 6 whose stable charges all three give."]}, "run_times": {"this_property": ["Our DFT code, r²SCAN DFPT permittivity and Born charges with their ground state (28 atoms, 36 k-points, further k-points of its own for the field's response): 18 s on 16 vCPUs (AMD EPYC).", "Our DFT code, RPA@r²SCAN dielectric matrix at one q-point with its ground state (28 atoms, 2 k-points, 1,220 empty bands, 150 eV screening cutoff): 26 s on 16 vCPUs (AMD EPYC).", "Our DFT code, DD-RSH-CAM single point (28 atoms, 24 k-points): 44 s on 16 vCPUs (AMD EPYC).", "Our DFT code, DD-RSH-CAM's screened stand-in single point with band energies (28 atoms, 24 k-points, bands at 1 k-point): 56 s on 16 vCPUs (AMD EPYC).", "Our DFT code, r²SCAN single point (28 atoms, 36 k-points): 8 s on 4 vCPUs (AMD EPYC).", "Our DFT code, HSE06 single point with band energies (28 atoms, 24 k-points, bands at 1 k-point): 51 s on 16 vCPUs (AMD EPYC).", "Our DFT code, r²SCAN single point with band energies (28 atoms, 80 k-points, bands at 4 k-points): 10 s on 4 vCPUs (AMD EPYC).", "Our DFT code, r²SCAN DFPT Γ-point phonons, permittivity and Born charges with their ground state (28 atoms, 36 k-points, further k-points of its own for the field's response): 52 s on 16 vCPUs (AMD EPYC).", "pydefect, finite-size charge corrections, 67 runs: 2 to 3 s each on 4 vCPUs, summing to 2.8 min.", "Its runs, timed or not, include those on the perfect crystal, and the semilocal search for the defect's structures."]}}